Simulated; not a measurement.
{"formula": "AgSbO3", "space_group": "C2/m", "property": "Bader charges", "method": {"name": "r²SCAN, with Bader's analysis of the density", "program": "our DFT code", "known_error": "In our tests on over 100 crystals, our DFT code's and VASP's mean charges of an element differed by 0.01 e in the median, and by about 0.3 e at most, in perchlorates, where our DFT code's match a calculation with all the electrons."}, "notes": ["A Bader charge is not an oxidation state: in a salt it's usually smaller, and in an alloy it also counts how the atoms share the space.", "Our own script averages the atoms' charges, and gives any maximum of the density on a bond between two like atoms of a non-metal or metalloid to those atoms.", "The values leave out spin–orbit coupling.", "The remaining notes are on the crystal's structure and ground state.", "r²SCAN puts Cu's and Ag's filled d levels too high, so such a compound's gap is typically 0.8 to 1.5 eV too narrow, and can close."], "structure": {"cell": {"a": 5.392, "b": 9.199, "c": 6.249, "beta": 114.16}, "sites": [["Ag", "4i", 0.2124, 0, 0.4089], ["Sb", "4g", 0, 0.3303, 0], ["O", "4i", 0.2931, 0, 0.8045], ["O", "8j", 0.2157, 0.3104, 0.8068]], "relaxed_in": "r²SCAN", "starting_structure": "a calculated one from the Open Quantum Materials Database"}, "values": {"mean_charges_e": {"Ag": 0.69, "Sb": 3.02, "O": -1.24}, "mean_basin_volumes_Å3": {"Ag": 19.7, "Sb": 9.2, "O": 13.9}}, "ground_state": {"method": "r²SCAN", "program": "our DFT code", "energy_above_hull_meV_per_atom": 10, "magnetic_order": "none"}, "notes_on_the_results": {"notes": ["The remaining notes are on the crystal's structure and ground state.", "The crystal lies 10 meV per atom above another structure of this formula, a measured one (COD 4336321) in space group Fd-3m."]}, "run_times": {"this_property": ["Our DFT code, r²SCAN single point with Bader charges (10 atoms, 294 k-points): 11 s on 4 vCPUs (AMD EPYC)."]}}